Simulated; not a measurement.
{"formula": "ZnGa2O4", "space_group": "Fd-3m", "property": "a first look at the phonon spectrum and its stability", "method": {"name": "harmonic phonons in a learned potential, starting from the crystal as relaxed in r²SCAN", "program": "the learned potential PET-OMat", "settings": {"potential": "PET-OMat"}, "run_in": "PET-OMat", "by_quantity": ["standard entropy: PET-OMat, harmonic, on a structure that the potential relaxed and DFT didn't, at 298 K", "heat capacity: PET-OMat, harmonic, at constant volume, on a structure that the potential relaxed and DFT didn't, at 298 K", "highest phonon at Γ without LO–TO splitting: PET-OMat, harmonic, on a structure that the potential relaxed and DFT didn't"], "in_general": "The potential, and not DFT, relaxes the crystal. Force constants come from moving each atom in a supercell. A potential has no electric fields or spins, so the LO–TO splitting is missing. In PET-MAD, 14 of 217 non-magnetic crystals known at room temperature have imaginary modes, and nine in ten of the stable ones' entropies lie within 8% of measured ones (CRC Handbook; Robie and Hemingway, 1995). The potential gives the forces, and no DFT is run. Our own scripts relax the crystal, and find the force constants and frequencies at the calculated wavevectors. phonopy interpolates, and the scripts sum over its modes."}, "notes": ["Dispersion: every mode's frequency in cm⁻¹ along three lines from Γ, in the reciprocal axes of the conventional cell, up to the wave that doubles the primitive cell. A point with * is interpolated."], "structure": {"origin_choice": 2, "cell": {"a": 8.328}, "sites": [["Zn", "8a", 0.125, 0.125, 0.125], ["Ga", "16d", 0.5, 0.5, 0.5], ["O", "32e", 0.2616, 0.2616, 0.2616]], "relaxed_in": "r²SCAN", "starting_structure": "a calculated one from the Materials Project"}, "values": {"has_no_imaginary_phonon_by_a_learned_potential": true, "lowest_optical_phonon_at_Γ_(negative_if_imaginary)_by_a_learned_potential_in_cm⁻¹": 123, "highest_phonon_at_Γ_without_the_LO_shift_by_a_learned_potential_in_cm⁻¹": 660, "lowest_phonon_among_the_waves_that_double_the_cell_(negative_if_imaginary)_by_a_learned_potential_in_cm⁻¹": 87, "most_imaginary_phonon_(negative_or_0_if_there_is_none)_by_a_learned_potential_in_cm⁻¹": 0, "top_of_the_phonon_spectrum_by_a_learned_potential_in_cm⁻¹": 663, "mean_phonon_frequency_by_a_learned_potential_in_cm⁻¹": 346, "ratio_of_the_lowest_phonon_gap's_upper_edge_to_its_lower_(1_if_there_is_no_gap)_by_a_learned_potential": 1.05, "zero-point_energy_by_a_learned_potential_in_meV_per_atom": 64.4, "vibrational_entropy_at_298_K_by_a_learned_potential_in_J/(K·mol_of_atoms)": 18.7, "harmonic_heat_capacity_at_298_K_by_a_learned_potential_in_J/(K·mol_of_atoms)": 19.4}, "notes_on_the_results": {"notes": ["Harmonic phonons in the learned potential PET-OMat, which learned PBE, from moving each atom in a supercell at least 11 Å across. The potential itself relaxed the crystal, to 10.83 Å³ per atom, and every value here is for that structure, which DFT didn't relax. The potential has no electric fields, so a polar insulator's LO–TO splitting is missing, and the top of its spectrum may be too low.", "Stability: no mode is imaginary at the wavevectors that were calculated, and the interpolation finds none between them, though it can miss a weak instability to a uniform strain.", "At Γ the optical modes are at 123 (×3), 166 (×3), 171 (×3), 200 (×2), 307 (×3), 310 (×3), 341 (×2), 368 (×3), 380, 389 (×3), 429 (×3), 515 (×2), 518 (×3), 563 (×3), 648 and 660 cm⁻¹. The whole spectrum's top is 663 cm⁻¹.", "On the zone's boundary, where a wave doubles the cell, the lowest mode at each point is 87 cm⁻¹ at L and 115 cm⁻¹ at X. The softest has 62% of its kinetic energy on Ga, 20% on Zn and 18% on O, and moves the atoms mostly across the wavevector. Ga moves furthest.", "Branches, with each element's share of their kinetic energy: 40 from 0 to 613 cm⁻¹ (55% O, 30% Ga, 15% Zn); 2 from 642 to 663 cm⁻¹ (97% O). The gap between them is 29 cm⁻¹ wide, and the frequency of its upper edge is 1.05 times that of its lower edge.", "The mean frequency is 346 cm⁻¹. By element it is 181 for Zn, 224 for Ga and 449 for O. At 298 K the root-mean-square displacement along one axis is 0.074 Å for Zn, 0.067 Å for Ga and 0.071 Å for O.", "The zero-point energy is 64.4 meV per atom, and the vibrational free energy, with it, is 40 meV per atom at 298 K, −45 at 600 K and −212 at 1000 K. At 298 K the entropy is 18.7 and the heat capacity at constant volume 19.4 J/(K·mol of atoms), which is 78% of 3R. These leave out anharmonicity, thermal expansion and any part of the electrons or spins.", "Along (ζ, 0, 0), ζ = 0: 0 (×3), 123 (×3), 166 (×3), 171 (×3), 200 (×2), 307 (×3), 310 (×3), 341 (×2), 368 (×3), 380, 389 (×3), 429 (×3), 515 (×2), 518 (×3), 563 (×3), 648, 660; ζ = 1/2*: 74 (×2), 121, 125 (×2), 142, 151, 164 (×2), 174, 187 (×2), 191, 224, 290 (×2), 303, 311, 330, 331 (×2), 348, 373 (×2), 379, 383 (×2), 423, 447, 454 (×2), 457, 501, 514 (×2), 519, 552, 561 (×2), 577, 647, 660; ζ = 1: 115 (×2), 117 (×2), 160 (×2), 161 (×2), 168 (×2), 207 (×2), 229 (×2), 248 (×2), 304 (×2), 319 (×2), 357 (×2), 371 (×2), 378 (×2), 446 (×2), 467 (×2), 503 (×2), 512 (×2), 520 (×2), 530 (×2), 596 (×2), 644 (×2).", "Along (ζ, ζ, 0), ζ = 0: as above; ζ = 1/2*: 73, 110, 121, 132, 132, 151, 153, 157, 172, 177, 188, 200, 209, 234, 270, 277, 289, 319, 331, 335, 340, 351, 358, 369, 379, 388, 420, 427, 446, 452, 482, 490, 501, 512, 513, 523, 543, 554, 589, 595, 643, 658; ζ = 1: 115 (×2), 117 (×2), 160 (×2), 161 (×2), 168 (×2), 207 (×2), 229 (×2), 248 (×2), 304 (×2), 319 (×2), 357 (×2), 371 (×2), 378 (×2), 446 (×2), 467 (×2), 503 (×2), 512 (×2), 520 (×2), 530 (×2), 596 (×2), 644 (×2).", "Along (ζ, ζ, ζ), ζ = 0: as above; ζ = 1/4*: 52 (×2), 121, 122, 127 (×2), 160 (×2), 165, 174 (×2), 185, 213 (×2), 297, 298 (×2), 315 (×2), 320, 352 (×2), 360, 369 (×2), 381, 403 (×2), 432, 441 (×2), 472, 506 (×2), 520 (×2), 545, 558 (×2), 587, 646, 663; ζ = 1/2: 87 (×2), 118 (×2), 120, 153, 156 (×2), 182, 185 (×2), 222, 222 (×2), 256, 281 (×2), 316 (×2), 340, 346, 359 (×2), 366, 383 (×2), 415 (×2), 467 (×2), 469, 480 (×2), 516, 531 (×2), 544 (×2), 592, 613, 646, 653."]}, "run_times": {"this_calculation": ["The learned potential PET-OMat, relaxation, and finite-displacement phonons in a supercell (112 atoms, 84 displacements): 37 s on 4 vCPUs (AMD EPYC).", "phonopy, phonon spectrum and thermal properties from given force constants (14 atoms): 2 s on 4 vCPUs (AMD EPYC).", "phonopy, phonon dispersion from given force constants (14 atoms): 1 s on 4 vCPUs (AMD EPYC).", "Together these used 2.7 vCPU-minutes."]}}